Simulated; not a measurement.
{"formula": "Cr2NiIr", "space_group": "P4/mmm", "property": "altermagnetism and spin splitting", "method": {"name": "r²SCAN", "program": "The DFT code and BoltzTraP2 26.3.1", "known_error": "Its classing of a given order agreed with a second analysis for all 137 antiferromagnets in our tests, and r²SCAN overstated the largest splitting by 40% in the one metal that we set against photoemission (Yang et al., arXiv:2405.12575)."}, "notes": ["In the calculated order, spins are opposed in all of the Cr–Cr pairs at 2.61 Å and in none at 3.68 Å. The real crystal's pattern can be another.", "The remaining notes are on the crystal's structure and ground state.", "r²SCAN can give a metal moments that are too large, or that the real one lacks, and can choose the wrong order.", "r²SCAN's large moments on Cr made several metals' volumes over 5% too large in our tests."], "structure": {"cell": {"a": 3.684, "c": 3.705}, "sites": [["Cr", "2e", 0, 0.5, 0.5], ["Ni", "1a", 0, 0, 0], ["Ir", "1c", 0.5, 0.5, 0]], "relaxed_in": "r²SCAN", "starting_structure": "a calculated one from the Alexandria database"}, "values": {"is_altermagnet": true, "largest_spin_moment_within_a_sphere_μB": 2.51, "wave_type": "d", "mean_splitting_in_the_top_1_eV_of_filled_states_eV": 0.171, "mean_splitting_in_the_bottom_1_eV_of_empty_states_eV": 0.18, "largest_splitting_in_those_filled_states_eV": 1.038, "largest_spin_polarisation_of_a_current_percent": 30, "is_clearly_below_other_sorts_of_order": null, "best_other_order_less_best_altermagnet_meV_per_magnetic_atom": 145}, "ground_state": {"method": "r²SCAN", "program": "dft", "energy_above_hull_meV_per_atom": 0, "magnetic_order": "antiferromagnetic"}, "notes_on_the_results": {"notes": ["It is an altermagnet, of d-wave type. No translation or inversion takes one spin's atoms to the other's, but a fourfold rotation does. So the two spins' bands are split, with a sign that changes across two surfaces through Γ. Of the orders that were searched, the best that isn't an altermagnet lies 145 meV per Cr higher. That compares the best order of each sort on the structure and k-points of the search's rougher runs, and so leaves out what each gains by relaxing. An order that alternates from cell to cell is no altermagnet. For each of the 5 distinct ways to double the cell, the one that is most like this order was also run, with no atom moved from this order's own relaxed structure. The lowest of those, which alternates across the (001) planes, lies 145 meV per Cr higher. The energy that is given for the best other order counts the lowest of the doubled cells too.", "The splittings leave out spin–orbit coupling, and are between each band and the same band of the other spin at its k-point. A mean splitting is over a mesh of 1,009 k-points that is skewed to keep off the planes where symmetry allows no splitting. The largest splitting found in the top 1 eV of the filled states is 1.04 eV, between −0.44 and +0.60 eV from the Fermi level, at X. Bands are paired in order of energy, which understates a splitting where they cross. By BoltzTraP2, at 300 K and with one relaxation time for both spins, a current is polarised by up to 30%, one way along [0 1 0] and the other way along [1 0 0]."]}, "run_times": {"this_property": ["r²SCAN single point with band energies (4 atoms, 4,056 k-points, bands at 504 k-points, spin-polarised): 17 s on 16 vCPUs (AMD EPYC).", "BoltzTraP2, band interpolation and Boltzmann transport for one spin (4 atoms, 6 bands, 650 irreducible k-points): 6 s on 16 vCPUs (AMD EPYC).", "r²SCAN single point, 6 runs (spin-polarised): from 16 s to 36 s (both of those: 8 atoms, 432 k-points) on 4 vCPUs (AMD EPYC), summing to 2.5 min.", "Together these used 16 vCPU-minutes."]}}